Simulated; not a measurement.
{"molecule": "CoCl(NH2)", "what": "How amidochlorocobalt ionises, takes up an electron and breaks into ions, in the gas", "formula": "H2ClCoN", "ligands": {"NH2": "amido"}, "about": "Each species is calculated as one molecule in vacuum, in its lowest form found. Molecules are chosen to fill series, and some have never been made.", "series": ["The ions of MCl(NH2), in the gas", "The ions of Co(NH2)X, in the gas", "The ions of CoClX, in the gas", "The ions of CoClₙ(NH2), in the gas", "The ions of CoCl₂₋ₙ(NH2)ₙ, in the gas", "Ions by the loss of Cl from MCl(NH2), in the gas", "Ions by the loss of X from Co(NH2)X, in the gas", "Ions by the loss of Cl from CoClX, in the gas", "Ions by the loss of NH2 from MCl(NH2), in the gas", "Ions by the loss of NH2 from Co(NH2)X, in the gas", "Ions by the loss of X from CoClX, in the gas", "Ions by the loss of NH2 from CoClₙ(NH2), in the gas"], "method": {"program": "PySCF 2.15.1, with density fitting. Our own code converges most of its orbitals, by direct minimisation, moves the atoms, and does some of its sums in a faster order.", "structures": "Relaxed in ωB97X-D3(BJ) and def2-TZVP (def2-SVP on C and H past 12 atoms), with core potentials beyond Kr, and with diffuse s and p functions for an anion. Differences of its forces gave the harmonic vibrations. Hirshfeld's charges and spins rest on spherical, spin-restricted Hartree–Fock atoms in their ground configurations, with fractional fillings.", "search": "A neutral's shapes, conformers and spins were searched with the learned potential OrbMol-v2, and then with DFT. Each ion was relaxed in its likely spins, first in def2-SVP, from the neutral's structure, from forms that the potential proposed and, with up to 8 atoms, from stretched and bent ones. It's the lowest form that any start reached, even if its bonds changed. Other isomers weren't searched for, and may lie lower.", "energies": "Differences of single points on those structures, with all electrons and scalar relativity (X2C), in x2c-TZVPPall with diffuse s, p and d functions (on H, x2c-TZVPall with a diffuse s). Each electronic state is the lowest found in ωB97X-D3(BJ), and the other methods start from it. Open shells are unrestricted, and so is a singlet where that was found to lower it. The main method is ωB97M-V, whose VV10 term is added after convergence, and B2GP-PLYP is a double hybrid. Each species has the spin that is lowest in ωB97M-V, unless all three other functionals put another lower. PBE0, and r²SCAN more so, tend to spread a hole or an extra electron too widely, which makes such ions too stable. An anion counts only if it holds its electron, in ωB97M-V and at its own structure, since the energy of one that doesn't depends on the basis.", "CCSD(T)": "On BHandHLYP's determinant of the same state, in x2c-QZVPPall with diffuse s to f functions (on H, x2c-TZVPPall with diffuse s and p). The empty orbitals are cut to the natural ones with fillings over about 10⁻⁴, and MP2 adds the rest. The valence is correlated, with the outer core of groups 1 to 12 and the filled d shell of groups 13 and 14. It isn't extrapolated to a complete basis.", "shared_terms": "Every method's value includes the same spin–orbit shift, from two-component X2C with Boettger's screening, in a split-valence basis, with 30% exact and 70% non-collinear Slater exchange, whose spin part is scaled where a transition metal's spin would otherwise change. In tests that scaling itself lowered a state by up to 0.14 eV (2% of an ionisation energy), and which states had it isn't recorded. The shift can also miss much of a degenerate level's lowering, which matters most in small radicals of heavy metals. Adiabatic values and thresholds are for 0 K, with the same unscaled zero-point energies. Vertical ones have none. An affinity is positive where the anion lies below the neutral.", "neutrals_whose_search_was_refined_in_PBE0-D3(BJ)_in_dft": ["CoCl(NH2)", "CoCl", "NH2"]}, "checks_against_measurements": ["On 24 measured vertical ionisation energies of transition metals' compounds (d⁰ and d¹⁰ halides and oxides, metallocenes and two carbonyls), ωB97M-V is off by a mean of 0.22 eV (2.3%), which passes the limit of 5% that was set beforehand, as do its trends. It had no case like this one, so this counts as unchecked.", "On 23 measured adiabatic ionisation energies of transition metals' compounds (small oxides, carbonyls, Cp compounds and three monofluorides), ωB97M-V is off by a mean of 0.22 eV (2.9%), which passes the limit of 5% that was set beforehand, as do its trends. It had no case like this one, so this counts as unchecked.", "On 36 measured adiabatic electron affinities of transition metals' compounds (mostly oxides and carbonyls, with only two halides), ωB97M-V is off by a mean of 0.20 eV (9.8%), which passes the limit of 12% that was set beforehand, as do its trends. It had no case like this one, so this counts as unchecked.", "On 14 measured vertical detachment energies (two thirds of them of metal halides' closed-shell anions), ωB97M-V is off by a mean of 0.13 eV (2.7%), but that is too few to judge. It gave no value for 1 more. Its mean signed error is -2.0%, and its largest is 0.22 eV. Its differences between related molecules are 17% off, and 5 of the 5 that are clearly not zero have the right sign. The other methods' mean errors are PBE0-D3(BJ) 11.1% on 14, r²SCAN-D4 15.0% on 14, B2GP-PLYP-D3(BJ) 5.4% on 14, CCSD(T) 1.2% on 14.", "On 16 measured thresholds of dissociative ionisation (of halomethanes, three hydrides and three carbonyls), ωB97M-V is off by a mean of 0.25 eV (2.1%), which passes the limit of 3% that was set beforehand, as do its trends. It had no case like this one, so this counts as unchecked.", "Vertical affinities and the other thresholds have no check of their own."], "check_of_the_search": "120 of these molecules, of up to 25 atoms, were drawn at random and calculated again from other starts, with twice the search. Of 63 main-group ones, 59 kept their ionisation energies and adiabatic affinity within 0.05 eV (about 0.5% of an ionisation energy), and in 1 a value changed by over 0.2 eV or only one search found the ion. Of 57 with a transition metal, 54 kept their ionisation energies and adiabatic affinity within 0.05 eV (about 0.5% of an ionisation energy), and in none a value changed by over 0.2 eV or only one search found the ion.", "check_in_a_second_code": "Psi4 1.11 repeated ωB97M-V's single points for 56 small molecules drawn at random, from its own first guess and with no search for the electronic state. Of 99 adiabatic ionisation energies and affinities, 88 agree within 0.02 eV (about 0.2% of an ionisation energy, or 1% of an affinity), and 9 differ by over 0.1 eV. In 8 of those Psi4's total energies are the higher, as they would be if it stopped in a higher state. The median difference is 0.3 meV. ", "doubts": ["Some of these results are doubtful; see the notes after them."], "ionisation": {"vertical_ionisation_energy": {"eV": {"ωB97M-V": 9.42, "PBE0-D3(BJ)": 9.19, "r²SCAN-D4": 8.96, "B2GP-PLYP-D3(BJ)": 9.46, "CCSD(T)": 9.43}, "agreement": "They agree on its sign, and span 0.50 eV (5% of ωB97M-V's).", "of_which_eV": {"spin–orbit": 0.0}}, "adiabatic_ionisation_energy": {"eV": {"ωB97M-V": 9.27, "PBE0-D3(BJ)": 9.07, "r²SCAN-D4": 8.91, "B2GP-PLYP-D3(BJ)": 9.27, "CCSD(T)": 9.29}, "agreement": "They agree on its sign, and span 0.38 eV (4% of ωB97M-V's).", "of_which_eV": {"zero-point": -0.01, "spin–orbit": 0.0}}, "the_ion's_relaxation_from_the_neutral's_structure_in_ωB97M-V_eV": -0.14, "the_orbital_that_is_emptied_in_ωB97M-V": {"percent_on": {"Co 3d": 76, "Co 4s": 11, "Cl 3p": 10}, "rms_radius_Å": 1.1, "without_that_electron_it_is_a": "quintet"}}, "attachment": {"vertical_electron_affinity": {"eV": {"ωB97M-V": 1.66, "PBE0-D3(BJ)": 1.51, "r²SCAN-D4": 1.65, "B2GP-PLYP-D3(BJ)": 1.57, "CCSD(T)": 1.7}, "agreement": "They agree on its sign, and span 0.19 eV (11% of ωB97M-V's).", "of_which_eV": {"spin–orbit": 0.0}}, "adiabatic_electron_affinity": {"eV": {"ωB97M-V": 1.74, "PBE0-D3(BJ)": 1.58, "r²SCAN-D4": 1.7, "B2GP-PLYP-D3(BJ)": 1.62, "CCSD(T)": 1.74}, "agreement": "They agree on its sign, and span 0.16 eV (9% of ωB97M-V's).", "of_which_eV": {"zero-point": 0.02, "spin–orbit": 0.0}}, "anion's_vertical_detachment_energy": {"eV": {"ωB97M-V": 1.91, "PBE0-D3(BJ)": 1.75, "r²SCAN-D4": 1.94, "B2GP-PLYP-D3(BJ)": 1.77, "CCSD(T)": 1.91}, "agreement": "They agree on its sign, and span 0.19 eV (10% of ωB97M-V's).", "of_which_eV": {"spin–orbit": 0.0}}, "the_ion's_relaxation_from_the_neutral's_structure_in_ωB97M-V_eV": -0.06, "the_extra_electron's_orbital_in_the_relaxed_anion_in_ωB97M-V": {"percent_on": {"Co 3d": 62, "Co 4s": 34}, "rms_radius_Å": 1.4, "without_that_electron_it_is_a": "quartet"}}, "breaking": {"a_threshold_is": "The least energy that an electron has to bring, for two parts at rest in their lowest forms. An ion can appear later than that, since no barrier or rate of breaking is calculated, and attachment happens only at the molecule's resonances, which aren't calculated either. A negative threshold means that the step gives out energy. To break a bond into neutrals or an ion pair, an electron usually has to excite the molecule first, which can take several eV more than the energy given. Only the breaks that are listed were calculated, and another, such as one within a ligand or the loss of H2 or HX, may need less.", "breaks": [{"parts": [{"species": "Co(NH2)", "name": "amidocobalt", "spins": {"Co(NH2)": "triplet", "Co(NH2)⁺": "quartet", "Co(NH2)⁻": "quartet"}, "in_ωB97M-V_eV": {"adiabatic ionisation energy": 7.32, "adiabatic electron affinity": 0.84}}, {"species": "Cl", "name": "chlorine atom", "spins": {"Cl": "doublet", "Cl⁺": "triplet", "Cl⁻": "singlet"}, "in_ωB97M-V_eV": {"adiabatic ionisation energy": 12.99, "adiabatic electron affinity": 3.59}}], "thresholds": [{"bond dissociation energy at 0 K": "CoCl(NH2) → Co(NH2) + Cl", "eV": {"ωB97M-V": 4.44, "PBE0-D3(BJ)": 4.55, "r²SCAN-D4": 4.58, "B2GP-PLYP-D3(BJ)": 4.69, "CCSD(T)": 4.6}, "agreement": "They agree on its sign, and span 0.25 eV (6% of ωB97M-V's).", "of_which_eV": {"zero-point": -0.04, "spin–orbit": -0.04}}, {"dissociative ionisation": "e⁻ + CoCl(NH2) → Co(NH2)⁺ + Cl + 2 e⁻", "eV": {"ωB97M-V": 11.77, "PBE0-D3(BJ)": 11.73, "r²SCAN-D4": 11.85, "B2GP-PLYP-D3(BJ)": 11.8, "CCSD(T)": 11.85}, "agreement": "They agree on its sign, and span 0.12 eV (1% of ωB97M-V's).", "of_which_eV": {"zero-point": -0.03, "spin–orbit": -0.03}, "dissociation_energy_of_CoCl(NH2)⁺_into_these_in_ωB97M-V_eV": 2.5}, {"dissociative ionisation": "e⁻ + CoCl(NH2) → Co(NH2) + Cl⁺ + 2 e⁻", "eV": {"ωB97M-V": 17.43, "PBE0-D3(BJ)": 17.52, "r²SCAN-D4": 17.61, "B2GP-PLYP-D3(BJ)": 17.58, "CCSD(T)": 17.5}, "agreement": "They agree on its sign, and span 0.18 eV (1% of ωB97M-V's).", "of_which_eV": {"zero-point": -0.04, "spin–orbit": -0.02}, "dissociation_energy_of_CoCl(NH2)⁺_into_these_in_ωB97M-V_eV": 8.16}, {"dissociative attachment": "e⁻ + CoCl(NH2) → Co(NH2)⁻ + Cl", "eV": {"ωB97M-V": 3.6, "PBE0-D3(BJ)": 3.61, "r²SCAN-D4": 3.61, "B2GP-PLYP-D3(BJ)": 3.65, "CCSD(T)": 3.54}, "agreement": "They agree on its sign, and span 0.11 eV (3% of ωB97M-V's).", "of_which_eV": {"zero-point": -0.07, "spin–orbit": -0.04}, "dissociation_energy_of_CoCl(NH2)⁻_into_these_in_ωB97M-V_eV": 5.33}, {"dissociative attachment": "e⁻ + CoCl(NH2) → Co(NH2) + Cl⁻", "eV": {"ωB97M-V": 0.86, "PBE0-D3(BJ)": 1.03, "r²SCAN-D4": 1.01, "B2GP-PLYP-D3(BJ)": 1.18, "CCSD(T)": 1.08}, "agreement": "They agree on its sign, and span 0.32 eV (37% of ωB97M-V's).", "of_which_eV": {"zero-point": -0.04, "spin–orbit": 0.0}, "dissociation_energy_of_CoCl(NH2)⁻_into_these_in_ωB97M-V_eV": 2.59}, {"ion pair": "e⁻ + CoCl(NH2) → Co(NH2)⁺ + Cl⁻ + e⁻", "eV": {"ωB97M-V": 8.18, "PBE0-D3(BJ)": 8.21, "r²SCAN-D4": 8.28, "B2GP-PLYP-D3(BJ)": 8.3, "CCSD(T)": 8.33}, "agreement": "They agree on its sign, and span 0.15 eV (2% of ωB97M-V's).", "of_which_eV": {"zero-point": -0.03, "spin–orbit": 0.01}}]}, {"parts": [{"species": "CoCl", "name": "cobalt monochloride", "spins": {"CoCl": "triplet", "CoCl⁺": "quartet", "CoCl⁻": "quartet"}, "in_ωB97M-V_eV": {"adiabatic ionisation energy": 8.75, "adiabatic electron affinity": 1.36}}, {"species": "NH2", "name": "amino radical", "spins": {"NH2": "doublet", "NH2⁺": "triplet", "NH2⁻": "singlet"}, "in_ωB97M-V_eV": {"adiabatic ionisation energy": 11.11, "adiabatic electron affinity": 0.67}}], "thresholds": [{"bond dissociation energy at 0 K": "CoCl(NH2) → CoCl + NH2", "eV": {"ωB97M-V": 3.28, "PBE0-D3(BJ)": 3.38, "r²SCAN-D4": 3.4, "B2GP-PLYP-D3(BJ)": 3.75, "CCSD(T)": 3.61}, "agreement": "They agree on its sign, and span 0.47 eV (14% of ωB97M-V's).", "of_which_eV": {"zero-point": -0.14, "spin–orbit": -0.09}}, {"dissociative ionisation": "e⁻ + CoCl(NH2) → CoCl⁺ + NH2 + 2 e⁻", "eV": {"ωB97M-V": 12.02, "PBE0-D3(BJ)": 11.97, "r²SCAN-D4": 12.1, "B2GP-PLYP-D3(BJ)": 12.01, "CCSD(T)": 12.16}, "agreement": "They agree on its sign, and span 0.19 eV (2% of ωB97M-V's).", "of_which_eV": {"zero-point": -0.14, "spin–orbit": 0.0}, "dissociation_energy_of_CoCl(NH2)⁺_into_these_in_ωB97M-V_eV": 2.76}, {"dissociative ionisation": "e⁻ + CoCl(NH2) → CoCl + NH2⁺ + 2 e⁻", "eV": {"ωB97M-V": 14.38, "PBE0-D3(BJ)": 14.47, "r²SCAN-D4": 14.49, "B2GP-PLYP-D3(BJ)": 14.83, "CCSD(T)": 14.74}, "agreement": "They agree on its sign, and span 0.45 eV (3% of ωB97M-V's).", "of_which_eV": {"zero-point": -0.2, "spin–orbit": -0.09}, "dissociation_energy_of_CoCl(NH2)⁺_into_these_in_ωB97M-V_eV": 5.12}, {"dissociative attachment": "e⁻ + CoCl(NH2) → CoCl⁻ + NH2", "eV": {"ωB97M-V": 1.92, "PBE0-D3(BJ)": 1.92, "r²SCAN-D4": 1.84, "B2GP-PLYP-D3(BJ)": 2.05, "CCSD(T)": 2.03}, "agreement": "They agree on its sign, and span 0.21 eV (11% of ωB97M-V's).", "of_which_eV": {"zero-point": -0.15, "spin–orbit": 0.0}, "dissociation_energy_of_CoCl(NH2)⁻_into_these_in_ωB97M-V_eV": 3.66}, {"dissociative attachment": "e⁻ + CoCl(NH2) → CoCl + NH2⁻", "eV": {"ωB97M-V": 2.61, "PBE0-D3(BJ)": 2.84, "r²SCAN-D4": 2.87, "B2GP-PLYP-D3(BJ)": 3.1, "CCSD(T)": 2.89}, "agreement": "They agree on its sign, and span 0.49 eV (19% of ωB97M-V's).", "of_which_eV": {"zero-point": -0.15, "spin–orbit": -0.09}, "dissociation_energy_of_CoCl(NH2)⁻_into_these_in_ωB97M-V_eV": 4.34}, {"ion pair": "e⁻ + CoCl(NH2) → CoCl⁺ + NH2⁻ + e⁻", "eV": {"ωB97M-V": 11.35, "PBE0-D3(BJ)": 11.43, "r²SCAN-D4": 11.57, "B2GP-PLYP-D3(BJ)": 11.36, "CCSD(T)": 11.44}, "agreement": "They agree on its sign, and span 0.22 eV (2% of ωB97M-V's).", "of_which_eV": {"zero-point": -0.15, "spin–orbit": 0.0}}]}], "notes": ["In ωB97M-V the lowest dissociative ionisation here is e⁻ + CoCl(NH2) → Co(NH2)⁺ + Cl + 2 e⁻, at 11.77 eV. It's the lowest in the other methods too.", "In ωB97M-V the lowest dissociative attachment here is e⁻ + CoCl(NH2) → Co(NH2) + Cl⁻, at 0.86 eV. It's the lowest in the other methods too."]}, "structures": [{"species": "CoCl(NH2)", "spin": "quartet", "⟨S²⟩_in_ωB97M-V": 3.76, "spins_relaxed": ["doublet", "quartet"], "in_ωB97X-D3(BJ)": {"parts": [{"part": "Co", "count": 1, "Hirshfeld_charge_e": 0.48, "Hirshfeld_spin": 2.71}, {"part": "Cl", "count": 1, "distances_Å": {"Co–Cl": 2.149}, "Hirshfeld_charge_e": -0.33, "Hirshfeld_spin": 0.06}, {"part": "NH2", "count": 1, "distances_Å": {"Co–N": 1.799}, "Hirshfeld_charge_e": -0.16, "Hirshfeld_spin": 0.23}], "angles_degrees": {"Cl–Co–N": [180]}, "zero_point_energy_eV": 0.688, "harmonic_wavenumbers_cm⁻¹": "51 85 396 453 569 716 1591 3578 3661", "atoms_Å": "Co 0.000 0.000 0.000; Cl -1.609 1.375 -0.374; N 1.346 -1.154 0.307; H 1.433 -2.075 -0.098; H 2.135 -0.984 0.914"}}, {"species": "CoCl(NH2)⁺", "spin": "quintet", "⟨S²⟩_in_ωB97M-V": 6.02, "spins_relaxed": ["singlet", "triplet", "quintet", "septet"], "electronic_energies_of_other_low_spins_over_this_one_eV": {"triplet": {"ωB97M-V": 0.07, "PBE0-D3(BJ)": 0.15, "r²SCAN-D4": 0.33, "B2GP-PLYP-D3(BJ)": 0.02, "note": "This is a mixture of spins (⟨S²⟩ is 2.92 in ωB97M-V), so the pure triplet's gap may differ much."}}, "starts_relaxed": {"by the learned potential": 58, "by DFT": 12}, "in_ωB97X-D3(BJ)": {"parts": [{"part": "Co", "count": 1, "Hirshfeld_charge_e": 0.73, "Hirshfeld_spin": 2.87}, {"part": "Cl", "count": 1, "distances_Å": {"Co–Cl": 2.053}, "Hirshfeld_charge_e": -0.06, "Hirshfeld_spin": 0.28}, {"part": "NH2", "count": 1, "distances_Å": {"Co–N": 1.9}, "Hirshfeld_charge_e": 0.33, "Hirshfeld_spin": 0.85}], "angles_degrees": {"Cl–Co–N": [180]}, "zero_point_energy_eV": 0.678, "harmonic_wavenumbers_cm⁻¹": "42 93 396 544 607 688 1564 3463 3544", "atoms_Å": "Co 0.000 0.000 0.000; Cl -1.535 1.315 -0.363; N 1.415 -1.224 0.329; H 1.489 -2.166 -0.061; H 2.227 -1.050 0.926"}}, {"species": "CoCl(NH2)⁻", "spin": "triplet", "⟨S²⟩_in_ωB97M-V": 2.04, "spins_relaxed": ["singlet", "triplet", "quintet"], "starts_relaxed": {"by the learned potential": 26, "by DFT": 10}, "in_ωB97X-D3(BJ)": {"parts": [{"part": "Co", "count": 1, "Hirshfeld_charge_e": -0.12, "Hirshfeld_spin": 1.93}, {"part": "Cl", "count": 1, "distances_Å": {"Co–Cl": 2.198}, "Hirshfeld_charge_e": -0.48, "Hirshfeld_spin": 0.03}, {"part": "NH2", "count": 1, "distances_Å": {"Co–N": 1.883}, "Hirshfeld_charge_e": -0.4, "Hirshfeld_spin": 0.04}], "angles_degrees": {"Cl–Co–N": [175]}, "zero_point_energy_eV": 0.665, "harmonic_wavenumbers_cm⁻¹": "121 127 318 363 564 603 1549 3505 3580", "atoms_Å": "Co 0.000 0.000 0.000; Cl -1.614 1.431 -0.419; N 1.294 -1.282 0.476; H 1.525 -1.983 -0.221; H 2.178 -0.931 0.832"}}], "notes_on_the_results": {"doubts": ["ωB97M-V is 0.35 eV from CCSD(T) for e⁻ + CoCl(NH2) → CoCl + NH2⁺ + 2 e⁻, so the main value is unsure.", "In r²SCAN-D4 and B2GP-PLYP-D3(BJ), CoCl(NH2) slid away from the electronic state that it started in.", "The triplet of CoCl(NH2)⁺ lies too close to its quintet to be sure of its spin.", "In the reference determinant of B2GP-PLYP-D3(BJ), CoCl(NH2)⁻ is a mixture of spins (⟨S²⟩ is 2.42, against 2.00 for a pure triplet), which makes B2GP-PLYP-D3(BJ) less sure.", "In ωB97M-V, Co(NH2) is a mixture of spins (⟨S²⟩ is 2.20, against 2.00 for a pure triplet), and no energy is corrected for that.", "In the reference determinant of CCSD(T), CoCl is a mixture of spins (⟨S²⟩ is 2.62, against 2.00 for a pure triplet), which makes CCSD(T) and B2GP-PLYP-D3(BJ) less sure.", "In B2GP-PLYP-D3(BJ), CoCl slid away from the electronic state that it started in.", "In the reference determinant of B2GP-PLYP-D3(BJ), CoCl(NH2)⁻ at the neutral's structure is a mixture of spins (⟨S²⟩ is 2.40, against 2.00 for a pure triplet), which makes B2GP-PLYP-D3(BJ) less sure."]}, "run_times": ["ωB97X-D3(BJ) relaxations of a neutral species, with its vibrations, and its single points in four functionals and with spin–orbit coupling, and its ions at that structure, its Hartree–Fock orbitals and its dipole in small fields, in PySCF, 5 runs (1 to 5 atoms): 20 to 779 s each on 4 vCPUs (AMD EPYC).", "CCSD(T) in a quadruple-zeta basis, in PySCF, 12 runs (2 to 5 atoms): 66 to 624 s each on 8 vCPUs (AMD EPYC, Intel Xeon).", "search over the ions' shapes, conformers and spins, with the learned potential OrbMol-v2, 3 runs (3 to 5 atoms): 15 to 40 s each on 4 vCPUs (AMD EPYC).", "ωB97X-D3(BJ) relaxations of a cation, with its vibrations, and its single points in four functionals and with spin–orbit coupling, in PySCF, 5 runs (1 to 5 atoms): 14 to 562 s each on 4 vCPUs (AMD EPYC).", "ωB97X-D3(BJ) relaxations of an anion, with its vibrations, and its single points in four functionals and with spin–orbit coupling, in PySCF, 5 runs (1 to 5 atoms): 13 to 887 s each on 4 vCPUs (AMD EPYC).", "search over shapes, conformers and spins, with the learned potential OrbMol-v2 (4 atoms): 19 s on 4 vCPUs (AMD EPYC).", "CCSD(T) in a quadruple-zeta basis, in PySCF, 6 runs (1 to 3 atoms): 6 to 10 s each on 4 vCPUs (AMD EPYC)."]}